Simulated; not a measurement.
{"formula": "FeRh2Zn", "space_group": "P4/mmm", "property": "plasma frequency and Fermi velocity", "method": {"name": "r²SCAN", "program": "The DFT code and BoltzTraP2 26.3.1", "known_error": "In our tests on 28 metals, its plasma frequencies missed the measured ones by 13% in the median and were mostly too high, most of all in the magnets Fe and FeSn, at 1.7 and 2.6 times the measured."}, "notes": ["BoltzTraP2 interpolated the bands from 195 irreducible k-points. The sums over the Fermi surface are at 300 K, without spin–orbit coupling. The plasma frequency is Drude's, unscreened. All electrons are taken to have one mean free path λ, which isn't calculated. Correlations that make electrons heavier are left out.", "These are the figures of the magnetic order that is given, and can change much with that order.", "The remaining notes are on the crystal's structure and ground state.", "r²SCAN puts the magnetic metals Cr, Fe and Co too low in energy beside many of their compounds, so one that has been made can seem unstable, most of all where that element is among its competing phases.", "r²SCAN can give a metal moments that are too large, or that the real one lacks, and can choose the wrong order."], "values": {"plasma_frequency_eV": 4.25, "rms_fermi_velocity_1e5_m_per_s": 5.09, "resistivity_times_mean_free_path_1e-16_ohm_m2": 14.4, "lowest_plasma_frequency_eV": 3.69, "highest_plasma_frequency_eV": 5.19, "resistivity_times_mean_free_path_along_best_axis_1e-16_ohm_m2": 9.79, "resistivity_times_mean_free_path_along_worst_axis_1e-16_ohm_m2": 18.8}, "structure": {"cell": {"a": 4.189, "c": 3.018}, "sites": [["Fe", "1a", 0, 0, 0], ["Rh", "2e", 0, 0.5, 0.5], ["Zn", "1c", 0.5, 0.5, 0]], "relaxed_in": "r²SCAN", "starting_structure": "a calculated one from the Open Quantum Materials Database"}, "ground_state": {"method": "r²SCAN", "program": "dft", "energy_above_hull_meV_per_atom": 43, "magnetic_order": "antiferromagnetic"}, "notes_on_the_results": {"notes": ["The plasma frequency is 3.69 eV in the ab plane and 5.19 along c, with a root mean square of 4.25. On their own k-mesh, these sums have 0.35 states per eV and atom at the Fermi level.", "The resistivity times λ is 18.8 × 10⁻¹⁶ Ω m² in the ab plane and 9.79 along c, with a harmonic mean of 14.4.", "The remaining notes are on the crystal's structure and ground state.", "The crystal lies 43 meV per atom above another structure of this formula, one from the Materials Project in space group Fm-3m."]}, "run_times": {"this_property": ["r²SCAN single point with band energies, 3 runs (8 atoms, 1,920 k-points, spin-polarised): from 14 s (bands at 195 k-points) to 36 s (bands at 320 k-points) on 16 vCPUs, summing to 67 s.", "BoltzTraP2, band interpolation and Boltzmann transport, 2 runs (8 atoms, 16 bands): 8 s (84 irreducible k-points) and 9 s (195 irreducible k-points) on 4 vCPUs (AMD EPYC).", "Together these used 19 vCPU-minutes."]}}